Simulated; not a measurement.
{"formula": "Rb4SiTe4", "space_group": "P4_2/nmc", "property": "lattice thermal conductivity", "of": {"temperature_K": 300}, "method": {"name": "the phonons' Boltzmann equation with three-phonon, four-phonon and isotope scattering, and wave-like tunnelling between branches, on forces from r²SCAN+rVV10", "program": "The DFT code, phono3py 4.13 and FourPhonon 1.3, with our own scripts for the force constants", "known_error": "In our test of r²SCAN near 300 K on 7 crystals with such strongly damped phonons, it was typically a factor of 1.4 from the measured value, and mostly too low."}, "notes": ["The crystal is taken as perfectly ordered, and any mixing of its elements on one kind of site, as in a solid solution, would usually lower the conductivity, and greatly if their masses differ widely.", "The conductivity is a mean over directions, for the perfect lattice as it is at 0 K, whether or not that survives to this temperature.", "The force constants were fitted to the forces in 66 randomly displaced supercells, with Born charges found by perturbation theory with r²SCAN.", "The strongest bonds set the cubic forces' share, which says little of a loosely held atom.", "The carriers' medians are weighted by the heat that each mode carries, and that of the free path needn't be the product of the other two. These medians follow whichever modes still carry the heat, so more scattering can raise them.", "Branches are counted from the lowest at each wavevector.", "The phonons' mesh has 441 wavevectors, and a listed mode's share of the heat is that of all its equivalent wavevectors together. The modes nearest Γ also stand for the longer waves that the mesh misses, so their shares, and those of the lowest frequencies, depend on the mesh.", "Tunnelling between branches is in the conductivity, and is left out of the shares of the heat and of the medians.", "Wavevectors q are in the reciprocal axes of the conventional cell.", "The values leave out spin–orbit coupling.", "The remaining notes are on the crystal's structure and ground state.", "The gap in r²SCAN+rVV10 is typically 20 to 30% too narrow, by our tests.", "With spin–orbit coupling a gap in r²SCAN+rVV10 is usually too narrow, so it needn't be nearer the real one than the gap without."], "caution": "Some of these results are doubtful; see the notes after them.", "values": {"conductivity_W_per_m_K": 0.6, "conductivity_by_axis_W_per_m_K": {"a": 0.6, "b": 0.6, "c": 0.58}, "isotopically_pure_conductivity_W_per_m_K": 0.6, "conductivity_in_100_nm_grains_W_per_m_K": 0.5, "conductivity_by_axis_within_one_100_nm_grain_W_per_m_K": {"a": 0.51, "b": 0.51, "c": 0.49}, "frequency_below_which_heat_is_carried_in_100_nm_grains_cm-1": {"50%": 24, "90%": 54}, "percent_of_heat_by_the_lowest_three_branches_in_100_nm_grains": 55, "lattice_thermal_diffusivity_mm2_per_s": 0.63, "isochoric_heat_capacity_MJ_per_m3_K": 0.95, "heat_carriers": {"median_free_path_nm": 12, "median_speed_km_per_s": 1.2, "median_lifetime_ps": 8.2, "percent_of_heat_capacity_that_carries_half_the_heat": 1.6}, "frequency_below_which_heat_is_carried_cm-1": {"50%": 21, "90%": 46}, "percent_of_heat_by_frequency_cm-1": {"0 to 10": 15, "10 to 20": 30, "20 to 30": 24, "30 to 40": 16, "40 to 50": 6, "50 to 60": 3, "60 to 70": 2, "over 70": 5}, "percent_of_heat_by_branch": {"1": 24, "2": 20, "3": 18, "4": 7, "5": 4, "6": 5, "7 to 54": 22}, "modes_that_carry_the_most_heat": [{"branch": 3, "at": "q = (1/7, 0, 1/9)", "equivalent_wavevectors": 8, "frequency_cm-1": 16, "speed_km_per_s": 2.3, "lifetime_ps": 22, "percent_of_heat": 3.6}, {"branch": 1, "at": "q = (1/7, 0, 0)", "equivalent_wavevectors": 4, "frequency_cm-1": 5, "speed_km_per_s": 0.99, "lifetime_ps": 200, "percent_of_heat": 3.6}, {"branch": 3, "at": "q = (1/7, 0, 0)", "equivalent_wavevectors": 4, "frequency_cm-1": 12, "speed_km_per_s": 2.4, "lifetime_ps": 30, "percent_of_heat": 3.1}, {"branch": 2, "at": "q = (1/7, 0, 1/9)", "equivalent_wavevectors": 8, "frequency_cm-1": 11, "speed_km_per_s": 1.8, "lifetime_ps": 23, "percent_of_heat": 2.2}, {"branch": 1, "at": "q = (1/7, 1/7, 1/9)", "equivalent_wavevectors": 8, "frequency_cm-1": 8, "speed_km_per_s": 1.1, "lifetime_ps": 61, "percent_of_heat": 1.9}, {"branch": 2, "at": "q = (2/7, 1/7, 1/9)", "equivalent_wavevectors": 16, "frequency_cm-1": 16, "speed_km_per_s": 1.8, "lifetime_ps": 12, "percent_of_heat": 1.9}, {"branch": 2, "at": "q = (1/7, 0, 0)", "equivalent_wavevectors": 4, "frequency_cm-1": 9, "speed_km_per_s": 2.0, "lifetime_ps": 26, "percent_of_heat": 1.8}, {"branch": 2, "at": "q = (2/7, 1/7, 0)", "equivalent_wavevectors": 8, "frequency_cm-1": 13, "speed_km_per_s": 2.1, "lifetime_ps": 16, "percent_of_heat": 1.8}], "heat_capacity_weighted_anharmonic_linewidth_percent_of_frequency": 4.1, "cubic_forces_at_classical_thermal_displacements_percent_of_harmonic": 25, "four_phonon_percent_of_heat_carrying_phonons_scattering": 10, "tunnelling_percent_of_conductivity": 18}, "structure": {"origin_choice": 2, "cell": {"a": 10.085, "c": 7.509}, "sites": [["Rb", "8g", 0.25, 0.0218, 0.5808], ["Si", "2a", 0.75, 0.25, 0.75], ["Te", "8g", 0.25, 0.5394, 0.0667]], "relaxed_in": "r²SCAN+rVV10", "starting_structure": "a calculated one from the Alexandria database"}, "ground_state": {"method": "r²SCAN+rVV10", "program": "dft", "energy_above_hull_meV_per_atom": 19, "magnetic_order": "none"}, "notes_on_the_results": {"notes": ["The conductivity would be 10% higher without four-phonon scattering, and unchanged in the relaxation-time approximation.", "Our own correction for the longest sound waves, which phono3py's mesh samples poorly, gives 9% of the conductivity.", "The grains' walls are taken to scatter every phonon. The conductivity in grains includes 0.11 W/(m K) of tunnelling, which was calculated again with the walls' scattering added to the modes' widths. The values by axis within one grain include tunnelling.", "Tunnelling isn't calculated again for the mean values without four-phonon scattering and with one isotope of each element, but is held at 0.11 W/(m K).", "By the fitted force constants, the lowest optical mode at Γ is 19 cm⁻¹, moving the atoms mostly perpendicular to c, with 54% of its kinetic energy on Te and 46% on Rb; and the lowest mode of the waves that double the cell, at M, is 15 cm⁻¹, moving the atoms mostly along c, with 63% of its kinetic energy on Te and 34% on Rb. Under 40 cm⁻¹ the fit can be off by tens of cm⁻¹, and can hide a weak instability. A mode can be low because its atoms are heavy, so these shares needn't show which atom is held most loosely.", "At 300 K its phonons are strongly damped. Heat then also shifts their frequencies, which is left out, and can change the value by a third or more.", "A separate calculation of its harmonic spectrum, by frozen waves, found no imaginary mode at its own wavevectors.", "The remaining notes are on the crystal's structure and ground state.", "The crystal lies 19 meV per atom above another structure of this formula, one built by analogy with a form of Cs₄SiTe₄, in space group P-43n."]}, "run_times": {"this_property": ["Drawing of randomly displaced supercells: 3 s on 4 vCPUs (Intel Xeon).", "r²SCAN+rVV10 single point, 70 runs: from 14 s (54 atoms, 4 k-points) to 90 s (90 atoms, 2×2×2 k-mesh) on 16 vCPUs, summing to 45 min.", "r²SCAN DFPT permittivity and Born charges with their ground state (18 atoms, 24 k-points, further k-points of its own for the field's response): 41 s on 16 vCPUs (Intel Xeon).", "phono3py and FourPhonon, phonon Boltzmann transport with three-phonon scattering and randomly sampled four-phonon processes, after a fit of force constants to given forces (18 atoms, 441 three-phonon q-points): 3.2 min on 16 vCPUs (Intel Xeon).", "Together these used 13 vCPU-hours."]}}